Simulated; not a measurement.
{"series": "The resistance of grain boundaries in WC (WC type): twins by 180° about the boundary's normal", "what_changes": "the plane. A member keeps its usual name, which may be another description of the same boundary.", "about": "These values are gathered from the members' own records, and the series may have further members that aren't given here. A pair of members is compared in the methods that have both. The methods disagree on it if two put it in opposite orders, each by more than any stated margin, and it's otherwise too close to tell if one is within that margin. Signs are counted likewise. A percentage is null where the mean size is within the margin. Agreement between methods doesn't show that they're right.", "quantities": [{"quantity": "the specific resistance at 300 K, in fΩ m²", "methods_and_checks": ["Landauer transmission from plane-wave DFT, in r²SCAN, PBEsol, LAK (the meta-GGA of Lebeda, Aschebrock and Kümmel) and PBEsol+SOC (with spin–orbit coupling), across one flat, ordered boundary that r²SCAN relaxed from potentials' proposals. The resistance leaves out the perfect crystals' ballistic one. We found no usable measurement of the resistance of a boundary or fault in such a compound. On elemental metals' clean boundaries this method missed its lab check, as in earlier studies, since real polycrystals resisted up to several times as much."], "members": [{"member": "(0001) twin boundary", "note": "In LAK: a crystal has few channels. In the transmission's longer slab r²SCAN leaves a force of 0.12 eV/Å on a relaxed atom.", "r²SCAN": 10.9, "PBEsol": 9.36, "LAK": 12.7, "PBEsol+SOC": 16.6}, {"member": "(10-11) twin boundary", "r²SCAN": 3.74, "PBEsol": 3.44, "LAK": 4.15, "PBEsol+SOC": 3.89}, {"member": "(10-12) twin boundary", "r²SCAN": 4.21, "PBEsol": 3.89, "LAK": 4.56, "PBEsol+SOC": 4.78}, {"member": "(10-13) twin boundary", "note": "In the transmission's longer slab r²SCAN leaves a force of 0.12 eV/Å on a relaxed atom.", "r²SCAN": 9.53, "PBEsol": 9.07, "LAK": 10.0, "PBEsol+SOC": 9.63}, {"member": "(10-14) twin boundary", "note": "In LAK: a crystal has few channels. ", "r²SCAN": 9.13, "PBEsol": 8.19, "LAK": 11.2, "PBEsol+SOC": 9.17}, {"member": "(11-20) twin boundary", "r²SCAN": 12.9, "PBEsol": 12.8, "LAK": 12.4, "PBEsol+SOC": 17.3}, {"member": "(11-21) twin boundary", "r²SCAN": 4.76, "PBEsol": 4.39, "LAK": 5.41, "PBEsol+SOC": 5.2}, {"member": "(11-22) twin boundary", "r²SCAN": 5.04, "PBEsol": 4.7, "LAK": 5.83, "PBEsol+SOC": 5.7}, {"member": "(11-23) twin boundary", "r²SCAN": 10.7, "PBEsol": 8.93, "LAK": 13.5, "PBEsol+SOC": 9.06}, {"member": "(11-24) twin boundary", "note": "Few or none of the search's random starts led straight to this form, so a lower one may well exist.", "r²SCAN": 8.25, "PBEsol": 7.44, "LAK": 9.66, "PBEsol+SOC": 8.23}, {"member": "(20-21) twin boundary", "r²SCAN": 10.5, "PBEsol": 9.27, "LAK": 11.9, "PBEsol+SOC": 10.7}, {"member": "(20-23) twin boundary", "r²SCAN": 5.82, "PBEsol": 5.07, "LAK": 5.99, "PBEsol+SOC": 5.55}, {"member": "(21-31) twin boundary", "r²SCAN": 11.6, "PBEsol": 9.66, "LAK": 15.2, "PBEsol+SOC": 10.5}, {"member": "(21-32) twin boundary", "r²SCAN": 8.32, "PBEsol": 7.23, "LAK": 10.1, "PBEsol+SOC": 7.67}, {"member": "(21-33) twin boundary", "r²SCAN": 5.84, "PBEsol": 5.25, "LAK": 6.17, "PBEsol+SOC": 5.84}, {"member": "(21-34) twin boundary", "r²SCAN": 9.33, "PBEsol": 8.38, "LAK": 10.0, "PBEsol+SOC": 8.19}, {"member": "(22-41) twin boundary", "r²SCAN": 13.9, "PBEsol": 12.0, "LAK": 16.0, "PBEsol+SOC": 11.4}, {"member": "(22-43) twin boundary", "r²SCAN": 8.94, "PBEsol": 7.49, "LAK": 10.2, "PBEsol+SOC": 7.82}, {"member": "(30-31) twin boundary", "r²SCAN": 20.2, "PBEsol": 16.2, "LAK": 27.3, "PBEsol+SOC": 16.4}, {"member": "(30-32) twin boundary", "r²SCAN": 9.24, "PBEsol": 8.17, "LAK": 10.9, "PBEsol+SOC": 9.11}, {"member": "(30-34) twin boundary", "note": "Few or none of the search's random starts led straight to this form, so a lower one may well exist.", "r²SCAN": 6.83, "PBEsol": 5.9, "LAK": 8.11, "PBEsol+SOC": 6.57}, {"member": "(31-41) twin boundary", "r²SCAN": 7.92, "PBEsol": 6.89, "LAK": 8.94, "PBEsol+SOC": 7.77}, {"member": "(31-42) twin boundary", "r²SCAN": 6.68, "PBEsol": 5.81, "LAK": 7.55, "PBEsol+SOC": 6.5}, {"member": "(31-43) twin boundary", "r²SCAN": 10.7, "PBEsol": 9.06, "LAK": 12.7, "PBEsol+SOC": 9.34}, {"member": "(31-44) twin boundary", "r²SCAN": 5.87, "PBEsol": 5.38, "LAK": 6.72, "PBEsol+SOC": 5.84}, {"member": "(32-51) twin boundary", "note": "Few or none of the search's random starts led straight to this form, so a lower one may well exist.", "r²SCAN": 11.3, "PBEsol": 9.53, "LAK": 13.7, "PBEsol+SOC": 9.84}, {"member": "(32-52) twin boundary", "r²SCAN": 5.33, "PBEsol": 5.08, "LAK": 5.41, "PBEsol+SOC": 5.75}, {"member": "(32-53) twin boundary", "r²SCAN": 6.92, "PBEsol": 6.01, "LAK": 7.82, "PBEsol+SOC": 6.1}, {"member": "(33-61) twin boundary", "r²SCAN": 10.5, "PBEsol": 9.47, "LAK": 11.0, "PBEsol+SOC": 9.98}, {"member": "(33-62) twin boundary", "r²SCAN": 13.3, "PBEsol": 11.2, "LAK": 17.3, "PBEsol+SOC": 11.2}, {"member": "(40-41) twin boundary", "note": "Few or none of the search's random starts led straight to this form, so a lower one may well exist.", "r²SCAN": 11.3, "PBEsol": 8.31, "LAK": 15.3, "PBEsol+SOC": 9.17}, {"member": "(40-43) twin boundary", "r²SCAN": 5.25, "PBEsol": 4.59, "LAK": 7.0, "PBEsol+SOC": 5.63}, {"member": "(41-51) twin boundary", "r²SCAN": 15.0, "PBEsol": 12.7, "LAK": 17.4, "PBEsol+SOC": 13.4}, {"member": "(41-52) twin boundary", "r²SCAN": 7.72, "PBEsol": 7.14, "LAK": 8.34, "PBEsol+SOC": 7.58}, {"member": "(41-53) twin boundary", "r²SCAN": 6.1, "PBEsol": 5.27, "LAK": 7.36, "PBEsol+SOC": 6.08}, {"member": "(42-61) twin boundary", "note": "Few or none of the search's random starts led straight to this form, so a lower one may well exist.", "r²SCAN": 8.87, "PBEsol": 7.71, "LAK": 11.0, "PBEsol+SOC": 8.61}, {"member": "Σ13 (31-40) twin boundary", "r²SCAN": 20.3, "PBEsol": 17.2, "LAK": 25.4, "PBEsol+SOC": 16.8}, {"member": "Σ19 (32-50) twin boundary", "r²SCAN": 10.6, "PBEsol": 10.0, "LAK": 11.3, "PBEsol+SOC": 10.6}, {"member": "Σ7 (21-30) twin boundary", "r²SCAN": 13.8, "PBEsol": 12.5, "LAK": 15.7, "PBEsol+SOC": 13.7}, {"member": "Σ7 (41-50) twin boundary", "r²SCAN": 7.63, "PBEsol": 6.46, "LAK": 11.8, "PBEsol+SOC": 7.55}], "agreement": {"margin": 0.02, "all methods": {"on_each_member's_sign": {"agree": 40, "disagree": 0}, "on_each_pair's_order": {"agree": 674, "disagree": 97, "too_close_to_tell": 9}}, "PBEsol against r²SCAN": {"on_each_member's_sign": {"agree": 40, "disagree": 0}, "on_each_pair's_order": {"agree": 743, "disagree": 29, "too_close_to_tell": 8}, "mean_difference": -1.19, "mean_absolute_difference_as_percent_of_the_mean_size": 12.7, "mean_absolute_difference_in_changes_between_members_as_percent_of_their_mean_size": 21.2}, "LAK against r²SCAN": {"on_each_member's_sign": {"agree": 40, "disagree": 0}, "on_each_pair's_order": {"agree": 728, "disagree": 44, "too_close_to_tell": 8}, "mean_difference": 1.71, "mean_absolute_difference_as_percent_of_the_mean_size": 18.5, "mean_absolute_difference_in_changes_between_members_as_percent_of_their_mean_size": 38.0}, "PBEsol+SOC against r²SCAN": {"on_each_member's_sign": {"agree": 40, "disagree": 0}, "on_each_pair's_order": {"agree": 721, "disagree": 52, "too_close_to_tell": 7}, "mean_difference": -0.351, "mean_absolute_difference_as_percent_of_the_mean_size": 10.7, "mean_absolute_difference_in_changes_between_members_as_percent_of_their_mean_size": 37.6}}}]}